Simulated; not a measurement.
{"material": "amorphous Ti₃₈Al₃₁Nb₃₁ oxide", "family": "optical oxide films and glasses", "design": {"base": "Nb", "second": "Ti", "second_percent": 38, "third": "Al", "third_percent": 31, "fourth": null, "fourth_percent": 0}, "nominal_atomic_percent": {"Al": 10.33, "Nb": 10.33, "O": 66.67, "Ti": 12.67}, "method": "One cell of this glass, which learned potentials quenched from the melt and DFT then relaxed. One cell's values scatter about the glass's. Springs kept the hot anions from pairing. So fast a quench leaves more disorder than a real glass has, and the composition may really crystallise or unmix. VASP then calculated the cells in r²SCAN+rVV10 at one k-point, without spin. A cell counts as relaxed if no force is over 0.15 eV/Å. A learned potential proposes how the ions follow a strain or a field, and directions in which it slides are pinned. That can leave one cell's modulus a fifth too high. The moduli are Voigt's averages, an upper bound. Neighbours are counted within 1.32 times the cation's usual distance to its three nearest anions, and their means are over the cations. The mean bond length averages each kind of bond's median. The formation energy is from the elements' crystals and molecules, whose runs had their own cutoff and k-meshes, with no correction. The electrons' responses are plain r²SCAN's. The spectrum is of independent electrons on a finer mesh, with the empty bands raised by HSE06's shift. Tauc's line is fitted where α is 30,000 to 200,000 per cm, and no gap is given where it ends well below the cells' lowest transitions. The index is at 633 nm, from ε∞ in a finite field, with that spectrum's dispersion.", "check_against_measurements": {"summary": "Against measurements on dense films and bulk glasses of oxides and oxynitrides, this method's mean error, and its root-mean-square error in a change, were: density 1% low and 5% (45 cases); Young's modulus 18% low and 21% (29 cases); index 1% high and 3% (34 cases); dielectric constant κ 3% low and 37% (76 cases); Tauc gap 13% low and 23% (31 cases, and 1 with no value). Over amorphous materials of all sorts, they were 1% high and 2% for 50 bond lengths, and 1% high and 13% for 53 coordination numbers. No formation energy or thermal conductivity was compared.", "properties": {"density": {"bar": "met", "least_change_taken_as_resolved": "12%"}, "Young's modulus": {"bar": "missed, with an error in a change of 21% (23% among films), against a bar of 11% and 64% for predicting no change", "least_change_taken_as_resolved": "26%"}, "refractive index": {"bar": "missed, with an error in a change of 4.1% among films, against a bar of 3.5% and 19% for predicting no change", "least_change_taken_as_resolved": "7%"}, "dielectric constant κ": {"bar": "missed, with an error in a change of 37% (45% among films), against a bar of 15% and 90% for predicting no change", "least_change_taken_as_resolved": "57%"}, "Tauc gap": {"bar": "missed, with an error in a change of 23%, against a bar of 9% and 39% for predicting no change", "least_change_taken_as_resolved": "26%"}, "mean bond length": {"bar": "missed, with an error in a change of 2.7% among films, against a bar of 2% and 22% for predicting no change", "least_change_taken_as_resolved": "4%"}, "mean coordination number": {"bar": "missed, with an error in a change of 13% (15% among films), against a bar of 10% and 69% for predicting no change", "least_change_taken_as_resolved": "17%"}}}, "atoms_in_the_cell": {"Al": 10, "Nb": 10, "O": 66, "Ti": 13}, "density_g_per_cm3": 4.064, "youngs_modulus_gpa": 98.942, "mean_coordination": 5.212, "mean_bond_length_angstrom": 1.921, "formation_energy_ev_per_atom": -3.129, "bulk_modulus_gpa": 79.359, "shear_modulus_gpa": 38.284, "failures": [], "structure_from_the_learned_potential": {"cubic_cell_side_angstrom": 10.526, "positions_angstrom": {"Al": [[6.709, 2.301, 0.131], [9.965, 5.094, 6.263], [5.039, 1.648, 2.481], [6.085, 4.499, 1.883], [10.212, 3.09, 4.135], [1.165, 7.277, 0.653], [9.458, 1.515, 0.355], [10.115, 6.112, 3.333], [9.138, 3.997, 1.34], [9.511, 9.398, 0.361]], "Nb": [[2.615, 9.2, 4.242], [9.531, 0.817, 7.899], [9.888, 8.562, 5.68], [2.722, 1.882, 4.556], [2.375, 1.818, 8.974], [5.916, 1.062, 5.58], [6.495, 4.729, 5.24], [3.1, 10.051, 0.577], [7.359, 8.253, 8.225], [8.163, 0.322, 3.386]], "O": [[1.416, 3.474, 9.365], [3.952, 9.043, 5.77], [3.941, 2.664, 8.622], [5.539, 2.943, 1.275], [9.953, 7.713, 0.462], [3.269, 8.138, 8.401], [6.89, 0.591, 10.482], [7.894, 8.751, 10.442], [5.043, 5.562, 9.908], [9.252, 0.088, 1.667], [9.186, 1.685, 4.035], [8.276, 9.944, 8.15], [2.114, 0.312, 5.281], [4.654, 5.395, 5.393], [5.818, 9.151, 9.067], [6.39, 4.76, 7.391], [8.179, 2.533, 1.056], [1.566, 9.029, 0.489], [0.044, 2.688, 1.1], [2.35, 5.021, 4.188], [4.767, 0.363, 1.329], [6.564, 3.142, 9.145], [6.481, 7.277, 1.342], [8.289, 4.542, 5.791], [5.749, 7.904, 7.009], [9.391, 4.69, 7.992], [3.545, 4.997, 7.679], [9.872, 10.34, 6.17], [6.667, 1.44, 3.217], [7.752, 6.663, 9.162], [3.045, 3.014, 5.929], [3.282, 0.025, 9.203], [2.797, 6.826, 6.108], [3.664, 7.58, 3.719], [10.042, 6.459, 5.058], [4.66, 5.527, 2.125], [8.234, 1.951, 6.92], [0.987, 6.619, 2.382], [1.152, 2.313, 3.477], [5.117, 0.479, 7.106], [8.691, 6.798, 2.509], [9.106, 2.331, 9.151], [5.981, 2.929, 5.631], [0.921, 8.584, 4.404], [8.427, 7.828, 6.679], [0.594, 8.249, 7.171], [7.558, 4.984, 1.017], [2.63, 10.085, 2.635], [6.719, 4.316, 3.484], [1.027, 5.457, 7.223], [4.447, 8.685, 0.487], [9.747, 4.383, 3.003], [0.957, 1.278, 7.818], [8.748, 8.925, 3.976], [2.905, 6.828, 0.929], [2.324, 1.458, 0.42], [1.239, 6.509, 9.491], [3.471, 2.446, 2.795], [9.814, 5.166, 0.148], [6.829, 9.488, 2.407], [0.348, 3.765, 5.566], [4.494, 0.885, 4.301], [10.062, 0.169, 9.824], [7.248, 10.412, 5.18], [2.188, 4.406, 1.491], [6.42, 6.971, 4.489]], "Ti": [[4.64, 7.265, 5.343], [1.796, 2.738, 1.714], [7.328, 7.819, 3.13], [7.923, 3.494, 7.876], [1.881, 7.174, 7.751], [4.686, 6.747, 0.667], [4.973, 4.348, 8.527], [8.252, 6.702, 0.431], [2.748, 5.772, 2.629], [4.508, 9.246, 7.718], [6.216, 9.605, 0.559], [2.524, 4.902, 6.072], [0.347, 4.893, 9.176]]}}, "structure_relaxed_by_dft": {"cubic_cell_side_angstrom": 10.554, "positions_angstrom": {"Al": [[6.694, 2.275, 0.233], [10.103, 5.041, 6.217], [4.947, 1.654, 2.51], [6.081, 4.531, 1.904], [10.14, 3.063, 4.073], [1.169, 7.267, 0.631], [9.431, 1.467, 0.401], [10.129, 6.119, 3.313], [9.146, 3.989, 1.304], [9.502, 9.389, 0.37]], "Nb": [[2.637, 9.324, 4.237], [9.594, 0.782, 7.94], [9.897, 8.538, 5.668], [2.584, 2.042, 4.578], [2.435, 1.832, 8.978], [5.797, 1.021, 5.53], [6.567, 4.672, 5.314], [3.086, 10.08, 0.574], [7.369, 8.279, 8.249], [8.099, 0.29, 3.401]], "O": [[1.46, 3.471, 9.402], [4.007, 9.163, 5.755], [4.007, 2.715, 8.704], [5.514, 2.96, 1.335], [9.984, 7.706, 0.42], [3.24, 8.215, 8.394], [6.952, 0.586, 10.526], [7.893, 8.738, 10.466], [5.139, 5.559, 10.004], [9.239, 0.045, 1.681], [9.123, 1.662, 4.003], [8.276, 9.971, 8.17], [2.053, 0.434, 5.258], [4.763, 5.483, 5.49], [5.821, 9.193, 9.113], [6.505, 4.653, 7.448], [8.172, 2.509, 1.141], [1.599, 9.009, 0.432], [0.003, 2.693, 1.046], [2.456, 4.997, 4.221], [4.773, 0.39, 1.296], [6.617, 3.14, 9.29], [6.498, 7.26, 1.335], [8.367, 4.723, 5.663], [5.76, 7.989, 7.044], [9.482, 4.664, 7.941], [3.689, 5.095, 7.783], [9.898, 10.299, 6.233], [6.566, 1.386, 3.251], [7.782, 6.659, 9.159], [3.133, 3.065, 5.999], [3.328, 0.048, 9.213], [2.874, 6.915, 6.129], [3.661, 7.677, 3.736], [10.169, 6.468, 5.043], [4.645, 5.556, 2.15], [8.411, 2.009, 6.976], [0.982, 6.634, 2.378], [1.055, 2.321, 3.386], [5.092, 0.523, 7.146], [8.726, 6.83, 2.494], [9.127, 2.311, 9.258], [6.116, 2.843, 5.664], [0.965, 8.68, 4.447], [8.426, 7.867, 6.69], [0.556, 8.157, 7.181], [7.572, 4.978, 1.033], [2.603, 10.131, 2.577], [6.639, 4.34, 3.526], [1.156, 5.39, 7.176], [4.446, 8.708, 0.524], [9.746, 4.399, 2.963], [0.969, 1.264, 7.875], [8.742, 8.95, 4.001], [2.907, 6.824, 0.925], [2.315, 1.452, 0.38], [1.26, 6.483, 9.498], [3.388, 2.49, 2.799], [9.813, 5.153, 0.09], [6.823, 9.502, 2.385], [0.269, 3.603, 5.532], [4.339, 0.933, 4.274], [10.063, 0.14, 9.871], [7.205, 10.455, 5.218], [2.14, 4.437, 1.494], [6.401, 7.11, 4.458]], "Ti": [[4.68, 7.382, 5.34], [1.748, 2.754, 1.662], [7.334, 7.834, 3.089], [8.034, 3.423, 8.053], [1.893, 7.171, 7.762], [4.694, 6.769, 0.691], [5.088, 4.342, 8.621], [8.281, 6.685, 0.393], [2.733, 5.778, 2.638], [4.504, 9.337, 7.774], [6.209, 9.64, 0.537], [2.821, 4.995, 6.127], [0.376, 4.874, 9.167]]}}, "run_times": ["melt and quench on the learned potential PET-MAD-S 1.6 (with VASP's single points, to correct its pressure), 6 runs (96 to 99 atoms): 5,397 to 7,299 s each on 4 vCPUs (AMD EPYC).", "r²SCAN+rVV10 relaxation in VASP, 6 runs (96 to 99 atoms): 328 to 7,031 s each on 16 vCPUs (AMD EPYC, Intel Xeon).", "r²SCAN response to a field in VASP, 4 runs (96 to 99 atoms): 1,246 to 2,293 s each on 16 vCPUs (AMD EPYC, Intel Xeon).", "r²SCAN+rVV10 force constants in VASP, 4 runs (96 to 99 atoms): 734 to 911 s each on 16 vCPUs (AMD EPYC, Intel Xeon).", "r²SCAN+rVV10 elastic constants in VASP, 6 runs (96 to 99 atoms): 811 to 1,791 s each on 16 vCPUs (AMD EPYC, Intel Xeon).", "HSE06 levels in VASP, 4 runs (96 to 99 atoms): 226 to 263 s each on 16 vCPUs (AMD EPYC, Intel Xeon).", "r²SCAN optical spectrum in VASP, 4 runs (96 to 99 atoms): 697 to 1,377 s each on 16 vCPUs (AMD EPYC)."]}